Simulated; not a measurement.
{"formula": "La3Hf2O4N3", "space_group": "Imm2", "property": "band gap under pressure", "method": {"name": "r²SCAN, from cells of slightly less and more volume with the shape and atoms relaxed, at 0 K", "program": "dft", "known_error": "In our tests of r²SCAN on nine mostly stiff crystals without moments, the gap's dE/d ln V was on average 1.0 eV from the measured one and its dE/dP 7 meV per GPa, though a soft crystal's error per GPa can be many times that."}, "notes": ["The slopes leave out spin–orbit coupling, which can change them.", "The remaining notes are on the crystal's structure and ground state.", "The gap in r²SCAN is typically 20 to 30% too narrow, by our tests."], "caution": "Some of these results are doubtful; see the notes after them.", "structure": {"cell": {"a": 4.254, "b": 20.898, "c": 4.086}, "sites": [["La", "2a", 0, 0, 0], ["La", "4d", 0, 0.1832, 0.1291], ["Hf", "4d", 0, 0.4004, 0.1183], ["O", "4d", 0, 0.2928, 0.1237], ["O", "4d", 0, 0.3851, 0.6286], ["N", "2b", 0, 0.5, 0.1859], ["N", "4d", 0, 0.1034, 0.6531]], "relaxed_in": "r²SCAN", "starting_structure": "a calculated one from the Alexandria database"}, "values": {"gap_slope_with_pressure_meV_per_GPa": -15.1, "gap_slope_with_log_volume_eV": 2.27, "least_direct_gap_slope_with_log_volume_eV": 2.27, "hydrostatic_bulk_modulus_GPa": 151}, "ground_state": {"method": "r²SCAN", "program": "dft", "energy_above_hull_meV_per_atom": 80, "band_gap_eV": 2.15, "band_gap_with_spin_orbit_eV": 2.14, "magnetic_order": "none"}, "notes_on_the_results": {"notes": ["With 2% less and more volume (steps of 0.02 in ln V), and the shape and atoms relaxed, the pressure changes by +3.16 and −2.88 GPa, which is a bulk modulus of 151 GPa. Each 1% of volume changes a by 0.33%, b by 0.22% and c by 0.46%.", "The r²SCAN gap changes by −46 meV when squeezed and by +45 meV when stretched, so dE/d ln V is 2.27 eV and dE/dP is −15.1 meV per GPa.", "The gap stays direct, so the least direct gap has nearly the same slope.", "Its elastic constants didn't settle whether the structure is mechanically stable, and these results are for it with its symmetry kept."]}, "run_times": {"this_property": ["r²SCAN relaxation in a fixed cell, 6 runs (12 atoms, 200 k-points): from 14 s to 51 s (both of those: 5 steps) on 16 vCPUs, summing to 2.5 min.", "r²SCAN single point with band energies, 3 runs (12 atoms, 64 k-points, bands at 41 k-points): 25 to 32 s each on 4 vCPUs (Intel Xeon), summing to 82 s.", "Together these used 45 vCPU-minutes."]}}